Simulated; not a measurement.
{"material": "amorphous In₀.₇Sc₀.₃O₁.₂₉N₀.₁₄ on Si", "family": "amorphous insulators on silicon, germanium and other cubic channels", "design": {"channel": "Si", "host": "In", "guest": "Sc", "share": 0.3, "nitrogen": 0.1}, "what": "one cell of amorphous In₀.₇Sc₀.₃O₁.₂₉N₀.₁₄", "formula": "In33Sc14N7O60", "method": "Quenched from the melt with the learned potential PET-MAD, which also gave the vibrations, and relaxed with its cell in r²SCAN (our DFT code). The gap with vibrations is from one snapshot, so its difference from the gap at rest is noisy. A gap is at Γ. It passes over one filled level for every 20 anions, and up to as many empty ones that are spread over fewer than ten atoms. The optical permittivity is from r²SCAN in VASP.", "check_against_measurements": {"summary": "This method failed its check, against internal photoemission from one group on 12 channels and photoemission from seven groups on silicon. Between channels, a change in the insulator's conduction edge over the channel's valence edge was 0.68 eV off (root mean square), where 0.5 was allowed and predicting no change gives 0.70. A change of insulator was 0.69 eV off for electrons, against 0.64, and 0.87 for holes, against 0.92. Without silica, both were about twice as far off as predicting no change. Against internal photoemission, the conduction edges of insulators other than silica lay 0.5 eV too low on silicon, on average, and 0.5 eV too high on germanium. Barriers for holes were 0.7 eV too high on average, and Al₂O₃'s and HfO₂'s on silicon 0.9 to 2.3 eV too high. Nine of the alloy channels weren't compared, SiGe among them. The channel's gap, which the barrier for electrons subtracts, is unchecked, as are the density, the permittivity and the bonds.", "properties": {}}, "caveats": ["By our own rule, a cell is partly crystallised if its cations' strongest Bragg peak is over half a perfect crystal's. Glassy ones have 0.15 to 0.4 of it, and some lie between.", "The hybrid's gaps of these glasses can miss those of real films by about 2 eV either way. Silica's is 9.9 eV against a measured 8.9 (Afanas'ev and Stesmans, 2000)."], "quench_ps": 13.8, "partly_crystallised": false, "density_g_cm3": 5.578, "optical_permittivity_zz": 4.603, "gap_ev": {"r2scan": 1.525, "hse06": 2.319, "dielectric_dependent_pbe0": 2.778, "dielectric_dependent_pbe0_with_vibrations": 2.708}, "cations": {"In": {"anions_around": 5.03, "median_bond_angstrom": 2.156}, "Sc": {"anions_around": 5.714, "median_bond_angstrom": 2.08}}, "largest_force_left_ev_angstrom": 0.027, "structure_from_learned_potential": {"lattice_angstrom": [[11.776, 0.0, 0.0], [0.0, 11.776, 0.0], [0.0, 0.0, 11.776]], "sites_fractional": [["O", 0.7017, 0.8536, 0.8943], ["In", 0.0707, 0.8539, 0.7401], ["N", 0.9992, 0.4151, 0.2475], ["O", 0.5053, 0.9076, 0.4589], ["In", 0.3643, 0.0116, 0.413], ["O", 0.2965, 0.4629, 0.2035], ["Sc", 0.6848, 0.8204, 0.7312], ["Sc", 0.8679, 0.8737, 0.9151], ["In", 0.9125, 0.6137, 0.6528], ["O", 0.8755, 0.5663, 0.075], ["O", 0.8778, 0.4273, 0.8977], ["In", 0.1554, 0.496, 0.2983], ["O", 0.4393, 0.4314, 0.6187], ["Sc", 0.2044, 0.2474, 0.4342], ["O", 0.0579, 0.6281, 0.3727], ["Sc", 0.6495, 0.1705, 0.2065], ["In", 0.419, 0.5855, 0.2611], ["In", 0.8924, 0.3869, 0.0864], ["N", 0.9537, 0.9398, 0.3945], ["Sc", 0.2894, 0.4605, 0.5334], ["O", 0.852, 0.8783, 0.7107], ["O", 0.267, 0.355, 0.9201], ["O", 0.028, 0.7465, 0.1667], ["O", 0.5664, 0.2929, 0.3227], ["O", 0.2699, 0.146, 0.0162], ["Sc", 0.4954, 0.662, 0.9116], ["O", 0.8562, 0.1527, 0.2266], ["O", 0.6369, 0.4361, 0.4977], ["In", 0.9794, 0.5921, 0.9263], ["N", 0.2619, 0.8965, 0.0449], ["O", 0.4645, 0.8224, 0.9456], ["In", 0.5709, 0.5457, 0.6416], ["O", 0.0852, 0.2346, 0.7862], ["N", 0.0613, 0.0114, 0.6581], ["O", 0.7277, 0.3486, 0.161], ["O", 0.7431, 0.7975, 0.3641], ["O", 0.2348, 0.5985, 0.6179], ["In", 0.9702, 0.3625, 0.7511], ["Sc", 0.1546, 0.689, 0.4954], ["O", 0.4831, 0.166, 0.1506], ["O", 0.0271, 0.2102, 0.4091], ["In", 0.1004, 0.9655, 0.4877], ["In", 0.8716, 0.1024, 0.0455], ["O", 0.8142, 0.5375, 0.3524], ["In", 0.9552, 0.3864, 0.4277], ["In", 0.3604, 0.3704, 0.7687], ["Sc", 0.739, 0.5322, 0.8585], ["O", 0.0154, 0.786, 0.9001], ["O", 0.3766, 0.5483, 0.8442], ["O", 0.2417, 0.8385, 0.4735], ["O", 0.2324, 0.2094, 0.2652], ["In", 0.1366, 0.2402, 0.9521], ["O", 0.8685, 0.924, 0.0798], ["O", 0.905, 0.4434, 0.5919], ["In", 0.6059, 0.8889, 0.3064], ["In", 0.3049, 0.4985, 0.0212], ["O", 0.5876, 0.5319, 0.2701], ["O", 0.4834, 0.0579, 0.9221], ["O", 0.4825, 0.2672, 0.8342], ["In", 0.3939, 0.2957, 0.2383], ["In", 0.6003, 0.4581, 0.1069], ["O", 0.6679, 0.0563, 0.3424], ["In", 0.4026, 0.7566, 0.4601], ["In", 0.0395, 0.2135, 0.2263], ["N", 0.9919, 0.2407, 0.0519], ["O", 0.7708, 0.6995, 0.5776], ["O", 0.0811, 0.0372, 0.1891], ["O", 0.0443, 0.5342, 0.7603], ["Sc", 0.4273, 0.2098, 0.9899], ["O", 0.5348, 0.6566, 0.51], ["Sc", 0.5041, 0.3024, 0.4915], ["O", 0.4603, 0.1386, 0.4792], ["In", 0.6096, 0.9636, 0.9915], ["In", 0.9693, 0.903, 0.2211], ["N", 0.157, 0.5965, 0.9731], ["Sc", 0.2441, 0.0414, 0.1495], ["Sc", 0.4095, 0.8242, 0.1262], ["O", 0.8969, 0.0357, 0.8798], ["O", 0.4583, 0.7541, 0.2901], ["In", 0.8515, 0.8509, 0.5154], ["O", 0.3015, 0.599, 0.404], ["In", 0.2124, 0.6174, 0.7938], ["In", 0.5003, 0.1107, 0.7456], ["O", 0.6956, 0.4495, 0.7225], ["In", 0.892, 0.065, 0.7049], ["N", 0.3364, 0.0384, 0.735], ["In", 0.1994, 0.1337, 0.6862], ["O", 0.5663, 0.8902, 0.141], ["O", 0.6946, 0.1087, 0.0529], ["O", 0.2247, 0.0879, 0.4899], ["O", 0.7946, 0.0324, 0.5456], ["In", 0.936, 0.6072, 0.238], ["O", 0.355, 0.3487, 0.4103], ["O", 0.6038, 0.9677, 0.6881], ["In", 0.3321, 0.9318, 0.8783], ["O", 0.7999, 0.2861, 0.4357], ["O", 0.5931, 0.6701, 0.7676], ["O", 0.8563, 0.2366, 0.6944], ["O", 0.0229, 0.7467, 0.595], ["Sc", 0.6999, 0.3982, 0.3414], ["O", 0.6098, 0.2167, 0.6148], ["O", 0.8429, 0.6558, 0.8157], ["In", 0.6145, 0.0517, 0.5251], ["O", 0.2566, 0.3018, 0.6254], ["O", 0.1386, 0.4112, 0.4566], ["In", 0.1464, 0.7673, 0.0293], ["O", 0.4488, 0.3769, 0.074], ["O", 0.6208, 0.5612, 0.9744], ["O", 0.229, 0.7946, 0.7913], ["In", 0.8584, 0.11, 0.3966], ["O", 0.3495, 0.9574, 0.2508], ["Sc", 0.7432, 0.328, 0.6076], ["In", 0.6867, 0.6405, 0.42], ["O", 0.4088, 0.6416, 0.0846]]}, "structure_after_r2scan": {"lattice_angstrom": [[11.887, -0.197, -0.057], [-0.197, 11.661, -0.096], [-0.057, -0.096, 11.766]], "sites_fractional": [["O", 0.6959, 0.85, 0.8933], ["In", 0.0774, 0.8575, 0.7413], ["N", 0.9998, 0.414, 0.2478], ["O", 0.5038, 0.9082, 0.4667], ["In", 0.3586, 0.005, 0.425], ["O", 0.2945, 0.4636, 0.2006], ["Sc", 0.6706, 0.8311, 0.7293], ["Sc", 0.8644, 0.8605, 0.9094], ["In", 0.9052, 0.614, 0.6588], ["O", 0.8721, 0.5565, 0.0721], ["O", 0.887, 0.4159, 0.8974], ["In", 0.1579, 0.498, 0.2977], ["O", 0.4456, 0.4348, 0.6196], ["Sc", 0.2073, 0.2504, 0.4366], ["O", 0.0614, 0.6291, 0.3713], ["Sc", 0.6329, 0.1634, 0.2025], ["In", 0.4218, 0.5849, 0.2592], ["In", 0.8956, 0.3769, 0.0898], ["N", 0.9465, 0.9331, 0.3955], ["Sc", 0.2982, 0.4684, 0.532], ["O", 0.8387, 0.8736, 0.7061], ["O", 0.2723, 0.3512, 0.9222], ["O", 0.0246, 0.7456, 0.1644], ["O", 0.5657, 0.29, 0.3219], ["O", 0.2651, 0.1445, 0.0164], ["Sc", 0.4993, 0.6657, 0.9095], ["O", 0.8688, 0.1363, 0.226], ["O", 0.6442, 0.4364, 0.4955], ["In", 0.9854, 0.5876, 0.9307], ["N", 0.2674, 0.8987, 0.046], ["O", 0.4646, 0.8266, 0.9461], ["In", 0.5831, 0.5514, 0.6385], ["O", 0.0889, 0.2371, 0.7838], ["N", 0.057, 0.0111, 0.6567], ["O", 0.7268, 0.3436, 0.1596], ["O", 0.7327, 0.7995, 0.3689], ["O", 0.2393, 0.6027, 0.619], ["In", 0.9766, 0.3621, 0.7468], ["Sc", 0.1523, 0.6902, 0.5005], ["O", 0.4711, 0.163, 0.1476], ["O", 0.0293, 0.2084, 0.4118], ["In", 0.0939, 0.9659, 0.4848], ["In", 0.8682, 0.0957, 0.0427], ["O", 0.8116, 0.5391, 0.3444], ["In", 0.9617, 0.3834, 0.4273], ["In", 0.3613, 0.3758, 0.7675], ["Sc", 0.7519, 0.5185, 0.8709], ["O", 0.0199, 0.7901, 0.8985], ["O", 0.3732, 0.5519, 0.8462], ["O", 0.2432, 0.8412, 0.4774], ["O", 0.2332, 0.2116, 0.2659], ["In", 0.1357, 0.2379, 0.9518], ["O", 0.8681, 0.9156, 0.0743], ["O", 0.9101, 0.4431, 0.5891], ["In", 0.599, 0.8893, 0.3106], ["In", 0.3054, 0.5019, 0.0205], ["O", 0.5875, 0.5313, 0.2691], ["O", 0.4829, 0.0649, 0.9216], ["O", 0.4822, 0.2766, 0.8349], ["In", 0.3939, 0.2985, 0.2385], ["In", 0.6068, 0.4597, 0.1058], ["O", 0.6635, 0.0607, 0.3433], ["In", 0.4023, 0.7536, 0.4627], ["In", 0.0442, 0.204, 0.2273], ["N", 0.9948, 0.2335, 0.0533], ["O", 0.7652, 0.6869, 0.5752], ["O", 0.0904, 0.0276, 0.1991], ["O", 0.0436, 0.538, 0.7609], ["Sc", 0.4198, 0.2157, 0.9869], ["O", 0.5303, 0.6476, 0.5007], ["Sc", 0.5062, 0.3061, 0.4928], ["O", 0.4575, 0.1398, 0.4845], ["In", 0.6044, 0.9636, 0.9862], ["In", 0.9632, 0.9023, 0.22], ["N", 0.1599, 0.5991, 0.9753], ["Sc", 0.2506, 0.0426, 0.1554], ["Sc", 0.4096, 0.8277, 0.1281], ["O", 0.8928, 0.0282, 0.877], ["O", 0.4585, 0.7563, 0.2911], ["In", 0.8431, 0.8468, 0.5167], ["O", 0.3016, 0.6011, 0.4019], ["In", 0.2128, 0.621, 0.7948], ["In", 0.4971, 0.119, 0.7455], ["O", 0.7088, 0.46, 0.7203], ["In", 0.8898, 0.0622, 0.7042], ["N", 0.3335, 0.0426, 0.7349], ["In", 0.199, 0.1348, 0.6836], ["O", 0.5636, 0.9036, 0.1437], ["O", 0.6943, 0.109, 0.0524], ["O", 0.2209, 0.0892, 0.4907], ["O", 0.7901, 0.0305, 0.5446], ["In", 0.9377, 0.6032, 0.2368], ["O", 0.3603, 0.3535, 0.4098], ["O", 0.6004, 0.9807, 0.6924], ["In", 0.3329, 0.9375, 0.8796], ["O", 0.8023, 0.284, 0.4326], ["O", 0.5753, 0.6836, 0.7575], ["O", 0.8583, 0.2353, 0.6903], ["O", 0.0221, 0.7441, 0.5994], ["Sc", 0.7053, 0.3923, 0.3389], ["O", 0.6122, 0.2237, 0.6152], ["O", 0.8455, 0.6534, 0.8282], ["In", 0.6131, 0.0576, 0.5267], ["O", 0.2586, 0.3056, 0.622], ["O", 0.1451, 0.4142, 0.4554], ["In", 0.1448, 0.7727, 0.0325], ["O", 0.4514, 0.3794, 0.0785], ["O", 0.6208, 0.5569, 0.9668], ["O", 0.232, 0.7988, 0.79], ["In", 0.855, 0.1058, 0.3962], ["O", 0.3512, 0.957, 0.258], ["Sc", 0.7497, 0.3313, 0.6054], ["In", 0.6818, 0.6347, 0.4117], ["O", 0.4131, 0.6439, 0.0843]]}, "run_times": ["r²SCAN and HSE06 on the channel's crystal in our DFT code (8 atoms): 26 s on 16 vCPUs (Intel Xeon).", "melt, quench and vibrations of the glass with PET-MAD, 6 runs (114 atoms): 2,376 to 3,893 s each on 4 vCPUs (AMD EPYC).", "r²SCAN relaxation of the glass in our DFT code, 6 runs (114 atoms): 214 to 729 s each on 16 vCPUs (AMD EPYC, Intel Xeon).", "levels of the glass in our DFT code, once with HSE06 and twice with dielectric-dependent PBE0, 6 runs (114 atoms): 359 to 646 s each on 16 vCPUs (AMD EPYC).", "melt and quench of the insulator on the channel with PET-MAD, 10 runs (232 atoms): 570 to 1,318 s each on 16 vCPUs (AMD EPYC, Intel Xeon).", "r²SCAN relaxation of the stack in our DFT code, 10 runs (232 atoms): 145 to 749 s each on 16 vCPUs (AMD EPYC, Intel Xeon)."]}